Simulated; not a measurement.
{"formula": "Zr6FeZn2", "space_group": "P-62m", "property": "magnetic moments under pressure", "method": {"name": "r²SCAN, from cells of slightly less and more volume with the shape and atoms relaxed, at 0 K", "program": "dft", "known_error": "In our tests of r²SCAN on three strongly magnetic metals, the net moment's fall with pressure was within 12% of the measured one in two of them, but three times too small in YFe₂, and in 29 crystals whose d ln m/d ln V was 1 or more, another meta-GGA found no magnetic order in half, and typically differed by a factor of two in the rest."}, "notes": ["The remaining notes are on the crystal's structure and ground state.", "r²SCAN puts the magnetic metals Cr, Fe and Co too low in energy beside many of their compounds, so one that has been made can seem unstable, most of all where that element is among its competing phases.", "r²SCAN can give a metal moments that are too large, or that the real one lacks, and can choose the wrong order."], "caution": "The crystal's structure or ground state is in some doubt; see the notes after the results.", "values": {"log_moment_slope_with_log_volume": 6.8, "hydrostatic_bulk_modulus_GPa": 95.8}, "structure": {"cell": {"a": 7.903, "c": 3.286}, "sites": [["Zr", "3f", 0.3974, 0, 0], ["Zr", "3g", 0.7497, 0, 0.5], ["Fe", "1a", 0, 0, 0], ["Zn", "2d", "1/3", "2/3", 0.5]], "relaxed_in": "r²SCAN", "starting_structure": "a calculated one from the Alexandria database"}, "ground_state": {"method": "r²SCAN", "program": "dft", "energy_above_hull_meV_per_atom": 52, "magnetic_order": "ferromagnetic", "kind_of_order_is_decided_in_this_method": false}, "notes_on_the_results": {"notes": ["With 2% less and more volume (steps of 0.02 in ln V), and the shape and atoms relaxed, in the same magnetic order, the pressure changes by +1.99 and −1.84 GPa, which is a bulk modulus of 95.8 GPa. Each 1% of volume changes a by 0.25% and c by 0.50%.", "The integral of the spin density's size, which is 0.27 μB per atom, changes by −13.66% when squeezed and by +13.52% when stretched, so d ln m/d ln V is 6.80. The net moment changes by −0.052 and +0.029 μB per formula unit.", "The remaining notes are on the crystal's structure and ground state.", "The magnetic order is undecided, since the lowest states are too close to rank with confidence."]}, "run_times": {"this_property": ["r²SCAN relaxation in a fixed cell, 5 runs (9 atoms, 735 k-points, spin-polarised): from 37 s (2 steps) to 51 s (3 steps) on 16 vCPUs, summing to 3.8 min."]}}